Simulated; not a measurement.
{"formula": "Ti2RhPtGa2", "space_group": "P-6m2", "property": "magnetic ground state among collinear orders", "method": {"name": "r²SCAN", "program": "dft", "known_error": "On metals with no moment on V to Ni or in an f shell in our tests, it told rightly whether a magnet has a net moment or is an antiferromagnet in 4 of 7, gave moments to 7 of 18 that have no magnetic order, and made weak magnets' moments several times too large. Its competing phases and elements may have used any of our builds. Put on one zero, their energies agreed within 0.13 meV per atom in nine of ten, but about one magnetic run in fifty ended in another state."}, "notes": ["The moments are spins alone, and a site's is that within a sphere whose radius is about 0.4 of its atom's shortest bond.", "The values with spin–orbit coupling rest on a further run, with no atom moved and the spins started along c. All the others leave it out."], "caution": "Some of these results are doubtful; see the notes after them.", "structure": {"cell": {"a": 4.365, "c": 5.439}, "sites": [["Ti", "2g", 0, 0, 0.2388], ["Rh", "1c", "1/3", "2/3", 0], ["Pt", "1f", "2/3", "1/3", 0.5], ["Ga", "1d", "1/3", "2/3", 0.5], ["Ga", "1e", "2/3", "1/3", 0]], "relaxed_in": "r²SCAN", "starting_structure": "a calculated one from the Open Quantum Materials Database"}, "values": {"magnetic_order": "antiferromagnetic", "kind_of_order_is_decided_in_this_method": true, "net_moment_μB_per_formula_unit": 0.0, "site_moments_μB": {"Ti": [0.4, -0.4]}, "with_spin_orbit": {"sizes_of_spin_moments_μB": {"Ti": 0.4}}, "without_it_on_the_same_k_points": {"sizes_of_spin_moments_μB": {"Ti": 0.41}}, "list_of_orders": [{"order": "spins opposed in all of the Ti–Ti pairs at 2.74 Å and none at 4.39 Å (0.2 μB on Ti)", "energy_meV_per_magnetic_atom": -3.0}, {"order": "the ground state's order (spins opposed in all of the Ti–Ti pairs at 2.74 Å and 2/3 at 4.39 Å)", "energy_meV_per_magnetic_atom": -2.7}, {"order": "spins opposed in all of the Ti–Ti pairs at 2.74 Å and 1/3 at 4.39 Å (0.3 μB on Ti)", "energy_meV_per_magnetic_atom": -2.7}, {"order": "no moments", "energy_meV_per_magnetic_atom": 0}]}, "ground_state": {"method": "r²SCAN", "program": "dft", "energy_above_hull_meV_per_atom": 27}, "notes_on_the_results": {"notes": ["By their coarse meshes of k-points, the list's energies can be several meV off.", "Spins are parallel out to 2.60 Å, and opposed in all of the Ti–Ti pairs at 2.84 Å. The spins form (101) layers 1.6 Å apart, two up and two down. Only some starts reach its moments, and DFT often gives such a metal moments that the real one lacks, so this one's may not be real.", "This is the lowest state found from 12 collinear starts. The list's distances and energies, per Ti, are from rougher runs with fewer k-points, on the structure relaxed from parallel spins. With the two compared states relaxed and with the full k-points, this state lies 10.7 meV per Ti below the state without moments. The order that is lowest in the list has no final run to set against this one, so the pattern of the opposed spins is in doubt."]}}